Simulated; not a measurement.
{"material": "amorphous SiO₂/largely crystalline HfO₂ with an oxide layer of 75% La and 25% Sm", "family": "dipole layers between amorphous silica and largely crystalline hafnia", "design": {"dopant": "La", "codopant": "Sm", "share": 25}, "added_cations_1e14_per_cm2": {"La": 5.44, "Sm": 1.81}, "method": "Learned potentials made this structure. NEP89 quenched the two films, and PET-MAD relaxed them, and then, with every mass set to 25 u, melted the middle of the stack at 5000 K, held it at 3200 K for 4.5 ps, cooled it to 1400 K in 9 ps and then to 100 K, and relaxed it. r²SCAN in our DFT code at 500 eV (PAW, Γ point, dipole correction) then relaxed it for up to 12 steps, towards 0.12 eV/Å. Atoms tagged 0 stayed where the potentials put them, and those tagged 2 moved as one body. The undoped stacks' and crystalline oxides' values were calculated beforehand in our DFT code, with the same PAW files. A threshold shift is the vacuum step of a blank, which is the same stack with a layer of HfO₂, less this stack's. The learned potential is poor for open 4f shells, so it melted Y in place of Sm, and only the DFT relaxation tells the two apart. There Sm is trivalent, with its 4f electrons held in the core, so their levels are left out of the gap.", "check_against_measurements": "This method missed its check: for six elements, differences between mean shifts were 0.32 V off, where 0.25 was allowed and predicting no change gives 0.44. That supports a large change's direction, and not its size. The other quantities are unchecked. No measured shift was compared for Sm.", "limits": "There is no silicon channel, gate metal or fixed charge, and the layer was put at the interface by hand. The potentials have no explicit long-range electrostatics. PET-MAD's energies favour large dipoles more than r²SCAN's do, so it probably exaggerates differences between layers. The slab's free faces can set its gap. The melt's height is fixed by an assumed volume for each oxide, which the added thickness mostly repeats.", "note": "This is one small glass. Its step scatters from glass to glass by 0.6 to 1.2 V, depending on the layer, so only the mean of many is a prediction. A state's shares are as our DFT code divides it among the atoms, and another division would give other shares.", "caution": "Some of these results are doubtful; see the notes after them.", "zero_of_the_shifts": "The blank only adds HfO₂ to HfO₂, which should shift nothing, yet its vacuum step lies 0.26 ± 0.05 V from that of the stack with no layer, for an unknown cause. So the zero of these shifts is unsure by about that much, and those from the blank were mostly more negative than the measured ones.", "threshold_shift_of_all_cells_V": {"mean": -0.629, "standard_error": 0.072, "cells": 127, "mean_from_the_stack_with_no_layer": -0.373}, "r2SCAN": {"vacuum_step_hafnia_less_silica_eV": -0.875, "slab_gap_eV": 3.895, "highest_filled_state_shares": {"Si": 0.0, "O": 0.88, "Hf": 0.01, "La": 0.08, "Sm": 0.03}, "lowest_empty_state_shares": {"Si": 0.01, "O": 0.48, "Hf": 0.34, "La": 0.16, "Sm": 0.02}, "threshold_shift_V": -0.668, "largest_force_left_eV_per_angstrom": 0.165, "dopants": {"La": {"effective_coordination_number": 5.46, "oxygen_bond_angstrom": 2.425, "share_of_its_oxygens_on_Si": 0.5, "share_of_its_oxygens_on_Hf": 0.5}, "Sm": {"effective_coordination_number": 5.4, "oxygen_bond_angstrom": 2.345, "share_of_its_oxygens_on_Si": 0.4, "share_of_its_oxygens_on_Hf": 0.4}}, "Si_O_Si_bridges": 42, "oxygens_on_one_Si": 12, "O_O_bonds": 0}, "structure_from_the_learned_potentials": {"cell_angstrom": [10.5, 10.5, 29.0], "elements": "Si O Si Si Si O O O O Si O O Si O O O O O Si O O Si O O Si Si O Si O Si O O O O Si O O Si O Si O O O Si Si O Si Si Si O Si O O O Si O O O O O O O O Si O O O O O Si O O Hf O Hf O O O O O O Hf O O O Hf Hf O Hf O O Hf Hf Hf O O Hf O Hf O O Hf Hf Hf O Hf O O O Hf O O Hf Hf Hf O O O O O O Hf O O Hf O O O O O O O O O O Hf O O Hf Hf O O O O La O O Sm La O O O O La Sm O La O O O O La O La", "tags": "00001001110001000001110011011001110110111000011011000011100110111100100022121212221221212222211121112112212222112212212112211122222111111211111111111111111111111111", "positions_angstrom": [[8.664, 9.329, 6.151], [10.185, 8.838, 6.09], [7.684, 6.596, 6.004], [7.259, 2.282, 8.43], [8.073, 8.352, 11.567], [2.057, 10.131, 6.072], [5.978, 1.662, 7.636], [4.24, 7.194, 12.228], [5.184, 6.041, 14.519], [2.832, 2.356, 9.025], [9.453, 3.037, 5.157], [3.985, 9.291, 7.547], [4.941, 5.082, 6.177], [9.871, 9.969, 9.772], [10.035, 4.465, 7.406], [1.264, 8.725, 8.136], [8.048, 9.364, 7.671], [1.68, 3.224, 8.203], [7.469, 8.053, 8.47], [2.566, 5.614, 10.938], [3.698, 7.352, 9.57], [3.169, 0.037, 10.885], [6.226, 5.941, 5.661], [8.746, 0.332, 5.541], [5.268, 4.397, 9.121], [3.984, 6.387, 10.848], [8.416, 2.32, 7.315], [8.762, 0.403, 10.611], [4.125, 3.276, 9.23], [5.539, 1.998, 6.09], [4.389, 0.881, 5.82], [2.386, 5.916, 16.373], [0.621, 7.503, 10.28], [7.91, 1.389, 9.638], [3.386, 0.126, 6.861], [2.713, 1.584, 10.464], [0.361, 4.924, 9.808], [2.026, 5.938, 6.025], [7.648, 9.975, 11.396], [4.562, 7.375, 13.863], [6.737, 3.696, 9.043], [6.88, 1.986, 5.168], [7.811, 8.13, 5.403], [4.512, 8.522, 8.848], [0.859, 4.606, 8.32], [9.548, 1.235, 11.766], [10.213, 1.439, 13.248], [1.22, 8.806, 6.514], [0.976, 5.994, 10.833], [5.17, 5.363, 10.425], [9.922, 4.499, 5.777], [8.8, 5.603, 5.382], [1.813, 5.718, 7.626], [5.887, 7.891, 8.33], [1.909, 7.312, 15.647], [0.482, 6.0, 12.333], [7.198, 7.407, 12.502], [4.932, 5.23, 7.781], [3.539, 5.602, 5.559], [1.798, 9.652, 10.571], [3.048, 3.677, 14.604], [0.9, 5.006, 5.261], [4.368, 9.768, 10.015], [0.679, 8.992, 9.607], [7.99, 7.887, 9.981], [9.516, 8.483, 12.275], [4.967, 3.49, 5.866], [1.839, 7.519, 5.772], [2.993, 7.592, 14.415], [8.409, 1.913, 5.744], [7.998, 6.759, 7.618], [3.024, 1.074, 8.105], [6.175, 5.19, 22.317], [7.287, 3.44, 22.026], [4.675, 0.096, 19.719], [10.008, 10.437, 21.829], [0.504, 0.086, 13.794], [7.617, 1.691, 23.84], [5.935, 1.727, 20.173], [4.808, 1.687, 23.792], [10.007, 3.433, 21.825], [3.511, 10.437, 23.416], [8.418, 6.678, 17.92], [2.038, 10.436, 22.024], [7.288, 10.442, 22.027], [1.752, 8.688, 18.489], [0.923, 1.687, 22.306], [5.73, 6.534, 17.996], [0.925, 8.687, 22.308], [2.366, 8.688, 23.838], [2.366, 1.69, 23.832], [8.763, 3.437, 23.414], [0.925, 5.186, 22.307], [9.87, 3.415, 19.686], [3.411, 5.124, 19.964], [5.846, 0.15, 18.114], [6.176, 8.691, 22.315], [6.901, 4.711, 16.113], [9.671, 6.869, 19.642], [8.627, 5.066, 19.851], [4.759, 10.44, 21.833], [4.722, 6.778, 19.733], [1.982, 5.272, 18.499], [8.762, 10.439, 23.416], [7.619, 5.188, 23.843], [1.91, 1.72, 18.241], [10.06, 1.688, 23.785], [4.809, 5.189, 23.791], [2.037, 6.937, 22.025], [6.172, 1.69, 22.316], [0.68, 8.725, 20.2], [1.743, 1.368, 16.289], [3.511, 6.936, 23.417], [3.509, 3.437, 23.416], [9.695, 10.473, 19.712], [10.006, 6.936, 21.825], [4.809, 8.687, 23.788], [3.093, 7.236, 18.716], [2.366, 5.187, 23.837], [0.566, 10.473, 18.2], [8.611, 1.766, 19.842], [8.765, 6.938, 23.416], [7.619, 8.694, 23.842], [0.666, 1.684, 20.107], [4.561, 3.454, 19.653], [3.102, 10.122, 18.63], [4.758, 6.938, 21.832], [10.061, 5.185, 23.782], [4.758, 3.437, 21.833], [2.038, 3.439, 22.02], [10.061, 8.682, 23.784], [3.319, 3.71, 17.847], [0.593, 6.889, 18.229], [5.549, 8.67, 20.065], [3.416, 1.816, 19.676], [8.297, 3.336, 15.806], [5.947, 3.394, 18.177], [7.287, 6.941, 22.032], [7.181, 1.666, 18.306], [7.201, 5.11, 18.325], [1.718, 8.709, 16.445], [8.662, 8.666, 19.721], [5.992, 5.15, 20.153], [0.672, 5.18, 20.161], [10.09, 10.254, 16.029], [0.801, 3.494, 18.212], [4.85, 1.446, 14.686], [4.462, 4.435, 15.951], [7.755, 6.757, 14.591], [9.241, 4.709, 14.721], [8.625, 3.423, 17.794], [3.252, 10.488, 12.482], [8.13, 8.905, 15.633], [6.485, 0.207, 14.371], [2.755, 1.516, 14.275], [5.459, 8.613, 14.337], [0.996, 4.708, 14.192], [9.073, 1.708, 14.414], [7.209, 1.702, 16.23], [8.556, 0.112, 17.945], [0.853, 2.564, 13.247], [7.144, 8.645, 17.831], [0.531, 7.156, 14.813], [1.139, 8.495, 12.805]]}, "structure_after_r2SCAN": {"cell_angstrom": [10.5, 10.5, 29.0], "elements": "Si O Si Si Si O O O O Si O O Si O O O O O Si O O Si O O Si Si O Si O Si O O O O Si O O Si O Si O O O Si Si O Si Si Si O Si O O O Si O O O O O O O O Si O O O O O Si O O Hf O Hf O O O O O O Hf O O O Hf Hf O Hf O O Hf Hf Hf O O Hf O Hf O O Hf Hf Hf O Hf O O O Hf O O Hf Hf Hf O O O O O O Hf O O Hf O O O O O O O O O O Hf O O Hf Hf O O O O La O O Sm La O O O O La Sm O La O O O O La O La", "tags": "00001001110001000001110011011001110110111000011011000011100110111100100022121212221221212222211121112112212222112212212112211122222111111211111111111111111111111111", "positions_angstrom": [[8.664, 9.329, 6.151], [10.185, 8.838, 6.09], [7.684, 6.596, 6.004], [7.259, 2.282, 8.43], [8.024, 8.362, 11.563], [2.057, 10.131, 6.072], [5.978, 1.662, 7.636], [4.146, 7.148, 12.221], [5.184, 5.964, 14.462], [2.832, 2.356, 9.026], [9.453, 3.037, 5.157], [3.985, 9.291, 7.547], [4.941, 5.082, 6.177], [9.85, 9.956, 9.715], [10.035, 4.465, 7.406], [1.264, 8.725, 8.136], [8.048, 9.364, 7.671], [1.68, 3.224, 8.203], [7.469, 8.053, 8.47], [2.525, 5.578, 10.859], [3.691, 7.354, 9.563], [3.19, 0.022, 10.847], [6.226, 5.941, 5.661], [8.746, 0.332, 5.541], [5.267, 4.393, 9.117], [3.944, 6.364, 10.83], [8.416, 2.32, 7.315], [8.734, 0.371, 10.557], [4.135, 3.262, 9.211], [5.539, 1.998, 6.09], [4.389, 0.881, 5.82], [1.925, 5.763, 16.237], [0.632, 7.507, 10.238], [7.876, 1.368, 9.613], [3.386, 0.126, 6.861], [2.736, 1.578, 10.463], [0.299, 4.918, 9.785], [2.026, 5.938, 6.025], [7.607, 9.971, 11.341], [4.398, 7.236, 13.886], [6.742, 3.7, 9.037], [6.88, 1.986, 5.168], [7.811, 8.13, 5.403], [4.512, 8.522, 8.848], [0.859, 4.606, 8.32], [9.524, 1.222, 11.67], [10.178, 1.366, 13.149], [1.22, 8.806, 6.514], [0.944, 5.994, 10.78], [5.147, 5.349, 10.425], [9.922, 4.499, 5.777], [8.8, 5.603, 5.382], [1.813, 5.718, 7.626], [5.887, 7.891, 8.33], [1.626, 7.2, 15.554], [0.428, 6.021, 12.265], [7.092, 7.542, 12.557], [4.932, 5.23, 7.781], [3.539, 5.602, 5.559], [1.796, 9.675, 10.54], [2.975, 3.609, 14.366], [0.9, 5.006, 5.261], [4.392, 9.772, 9.988], [0.671, 9.004, 9.592], [7.959, 7.857, 9.985], [9.489, 8.474, 12.197], [4.967, 3.49, 5.866], [1.839, 7.519, 5.772], [2.741, 7.223, 14.297], [8.409, 1.913, 5.744], [7.998, 6.759, 7.618], [3.024, 1.074, 8.105], [6.044, 5.057, 22.124], [7.156, 3.307, 21.834], [4.568, -0.012, 19.525], [9.877, 10.305, 21.636], [0.496, 0.018, 13.65], [7.486, 1.558, 23.648], [5.831, 1.601, 19.971], [4.678, 1.555, 23.6], [9.876, 3.3, 21.632], [3.38, 10.304, 23.223], [8.35, 6.561, 17.694], [1.908, 10.304, 21.831], [7.158, 10.31, 21.835], [1.651, 8.546, 18.334], [0.792, 1.554, 22.113], [5.684, 6.429, 17.852], [0.794, 8.555, 22.116], [2.236, 8.556, 23.646], [2.235, 1.557, 23.639], [8.632, 3.305, 23.221], [0.794, 5.053, 22.114], [9.779, 3.284, 19.503], [3.298, 5.002, 19.785], [5.711, 0.049, 17.892], [6.045, 8.559, 22.122], [7.007, 4.598, 15.948], [9.562, 6.742, 19.467], [8.521, 4.939, 19.663], [4.628, 10.308, 21.64], [4.607, 6.64, 19.542], [1.885, 5.123, 18.289], [8.631, 10.307, 23.223], [7.488, 5.056, 23.65], [1.78, 1.49, 18.126], [9.93, 1.556, 23.593], [4.678, 5.056, 23.599], [1.906, 6.805, 21.832], [6.042, 1.558, 22.124], [0.555, 8.603, 20.032], [1.604, 1.244, 16.171], [3.38, 6.804, 23.224], [3.378, 3.305, 23.223], [9.562, 10.322, 19.539], [9.875, 6.804, 21.632], [4.678, 8.554, 23.596], [3.011, 7.112, 18.495], [2.235, 5.054, 23.645], [0.429, 10.297, 18.023], [8.504, 1.625, 19.687], [8.634, 6.805, 23.224], [7.488, 8.561, 23.65], [0.546, 1.519, 19.928], [4.471, 3.358, 19.43], [2.957, 10.031, 18.49], [4.627, 6.805, 21.64], [9.93, 5.053, 23.589], [4.627, 3.305, 21.641], [1.907, 3.306, 21.828], [9.93, 8.55, 23.592], [3.314, 3.663, 17.634], [0.479, 6.81, 18.082], [5.419, 8.554, 19.863], [3.325, 1.721, 19.479], [8.369, 3.173, 15.671], [5.899, 3.271, 17.961], [7.156, 6.808, 21.84], [7.099, 1.532, 18.138], [7.138, 5.001, 18.128], [1.679, 8.626, 16.297], [8.527, 8.521, 19.56], [5.882, 5.008, 19.961], [0.553, 5.057, 19.964], [9.964, 10.035, 15.844], [0.761, 3.335, 18.077], [4.824, 1.663, 14.74], [4.688, 3.86, 15.695], [7.879, 6.585, 14.52], [9.271, 4.551, 14.568], [8.604, 3.258, 17.664], [3.344, 10.437, 12.43], [7.922, 8.835, 15.457], [6.258, 0.039, 14.353], [2.661, 1.417, 14.155], [4.981, 8.643, 14.4], [1.035, 4.647, 14.032], [9.053, 1.557, 14.324], [7.147, 1.631, 16.061], [8.428, -0.036, 17.773], [0.785, 2.512, 13.122], [6.995, 8.512, 17.698], [0.218, 7.284, 14.745], [1.133, 8.434, 12.719]]}, "notes_on_the_results": {"known_limit": "Where our DFT code holds a lanthanide's 4f shell in the core, it uses pslibrary's PAW files with an added f projector. That projector was set by agreement with VASP, so a repeat in VASP isn't wholly independent. "}, "run_times": ["melt and quench of 2 cells with the learned potential PET-MAD, 64 runs (164 atoms): 2,258 to 6,462 s each on 4 vCPUs (AMD EPYC, Intel Xeon).", "r²SCAN relaxation in our DFT code, 128 runs (164 atoms): 135 to 974 s each on 16 vCPUs (AMD EPYC, Intel Xeon).", "HSE06 single point in our DFT code, 4 runs (164 atoms): 419 to 680 s each on 16 vCPUs (AMD EPYC, Intel Xeon)."]}